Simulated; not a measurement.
{"formula": "Mg2CdZnO4", "space_group": "I-42m", "property": "large polarons", "method": {"name": "r²SCAN, by Fröhlich's model and Feynman's solution of it, from the band masses, the Born charges and the vibrations at Γ", "program": "dft", "known_error": "In our tests on six simple semiconductors and halides, the electrons' coupling lay within 20% of the value that follows from measurements in five (listed by Devreese, arXiv:cond-mat/0004497) and was half of it in CuCl (whose measured phonon we took from memory), and holes, edges of d or f bands and compounds of Pb, Bi or Po weren't tested."}, "notes": ["Masses are in electron masses, at the polar phonons' energy from each band edge, and α is the Fröhlich coupling. The model leaves out short-range forces, which can trap a carrier whatever its α.", "The remaining notes are on the crystal's structure and ground state.", "The gap of an oxide of Zn, Cd, In or tetravalent Sn in r²SCAN is often half the real one."], "caution": "Some of these results are doubtful; see the notes after them.", "values": {"electron_frohlich_coupling": 1.01, "electron_polaron_binding_meV": 72, "electron_polaron_mass_m_e": 0.34, "hole_frohlich_coupling": 2.63, "hole_polaron_binding_meV": 194, "hole_polaron_mass_m_e": 4.0, "mean_longitudinal_polar_phonon_meV": 71}, "structure": {"cell": {"a": 4.707, "c": 9.241}, "sites": [["Mg", "4d", 0, 0.5, 0.25], ["Cd", "2a", 0, 0, 0], ["Zn", "2b", 0, 0, 0.5], ["O", "8i", 0.2304, 0.2304, 0.3649]], "relaxed_in": "r²SCAN", "starting_structure": "a calculated one from the Alexandria database"}, "ground_state": {"method": "r²SCAN", "program": "dft", "energy_above_hull_meV_per_atom": 99, "magnetic_order": "none"}, "notes_on_the_results": {"notes": ["ε∞ is 3.69 and ε₀ is 7.37, and 1/ε∞ − 1/ε₀, as a mean over directions, is 0.136. The longitudinal polar modes that screen most lie between 58 and 78 meV.", "Electrons, at Γ: the conductivity mass is 0.28, and α uses ⟨√m⟩² = 0.28. Summed over the polar modes, α is 1.01, and with a mean phonon of 71 meV the length √(ħ/2mω) is 13.8 Å. The polaron is bound by 72.4 meV, and its mass is 0.34.", "Holes, at Γ: the conductivity mass is 2.2, and α uses ⟨√m⟩² = 1.9, over 2 bands. Summed over the polar modes, α is 2.63, and with a mean phonon of 71 meV the length √(ħ/2mω) is 5.3 Å. The polaron is bound by 194 meV, and its mass is 4.0. With the band's anisotropy, the coupling is taken to add to the polaron's mass as α = 3.01 would in a round band. The bands' mixing, which is left out, would make the polaron heavier. By direction and band, the masses run from about 0.35 to 6.5 or more, so one mass stands for them only roughly. So heavy a carrier, with so short a length, may really be a small polaron, which this model doesn't describe."]}, "run_times": {"this_property": ["r²SCAN DFPT Γ-point phonons, permittivity and Born charges with their ground state (8 atoms, 128 k-points, further k-points of its own for the field's response): 39 s on 4 vCPUs (AMD EPYC).", "r²SCAN single point with band energies (8 atoms, 5×5×5 k-mesh, bands at 49 k-points): 12 s on 4 vCPUs (AMD EPYC).", "Together these used 3.4 vCPU-minutes."]}}